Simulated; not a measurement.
{"formula": "Au2TiAl", "space_group": "Fm-3m", "property": "pair of antisites", "of": {"defect": "Al and Ti on each other's sites", "charge": 0}, "method": {"name": "r²SCAN supercell, relaxed in a fixed cell", "program": "dft", "known_error": "It wasn't checked against measurement; in our tests larger cells changed it by up to 0.52 eV, and may change it by more where the two atoms aren't neighbours or leave their sites."}, "notes": ["Two nearby atoms of unlike elements, from among Al, Au and Ti, were exchanged in a supercell of 64 atoms that repeats every 11.1 Å, and all atoms were relaxed in the fixed cell.", "The values leave out spin–orbit coupling."], "values": {"energy_to_exchange_two_nearby_atoms_eV": 0.58}, "structure": {"cell": {"a": 6.412}, "sites": [["Au", "8c", 0.25, 0.25, 0.25], ["Ti", "4a", 0, 0, 0], ["Al", "4b", 0.5, 0.5, 0.5]], "relaxed_in": "r²SCAN", "starting_structure": "a calculated one from the Materials Project"}, "ground_state": {"method": "r²SCAN", "program": "dft", "energy_above_hull_meV_per_atom": 41, "magnetic_order": "none"}, "notes_on_the_results": {"notes": ["The cheapest pair is Al–Ti (3.21 Å), whose exchange takes 0.58 eV.", "The mean distance to the atoms that were nearest to each site goes from 2.78 to 2.87 Å with Ti on Al's site (8 Au) and from 2.78 to 2.69 Å with Al on Ti's site (8 Au). The only distance that shortens by 0.4 Å or more, to under 3.6 Å, is Ti–Ti, from 3.21 to 2.78 Å.", "The exchanged atoms' moments: Ti +1.0 μB, against +0.0 on its own site. Each is counted in a sphere whose size follows the atom's shortest bond, so part of a change can come from that. It has a moment of 2.66 μB.", "A learned potential (PET-OMat) gave DFT its first guesses, and found no other low minimum by pushing the atoms around this pair, leaving aside any in which it goes back. Also relaxed: Al–Au (2.78 Å), 0.06 eV higher; Au–Ti (2.78 Å), 0.33 eV higher. Part of that comparison is only on the relaxation's coarser k-points."]}, "run_times": {"this_property": ["The learned potential PET-OMat, relaxations of a supercell with an antisite pair (64 atoms, 3 defect positions): 19 s on 16 vCPUs (Intel Xeon).", "r²SCAN relaxation in a fixed cell, 7 runs (64 atoms, 3×3×3 k-mesh): from 63 s (4 steps) to 3.2 min (spin-polarised, 5 steps) on 16 vCPUs (Intel Xeon), summing to 15 min.", "r²SCAN single point, 8 runs (64 atoms): from 1.7 min (3×3×3 k-mesh, spin-polarised) to 11 min (6×6×6 k-mesh, spin-polarised) on 16 vCPUs (Intel Xeon), summing to 36 min.", "r²SCAN single point, 2 runs (4 atoms): 2 s (432 k-points) and 4 s (3,456 k-points) on 4 vCPUs.", "Together these used 14 vCPU-hours.", "Its runs, timed or not, include those on the perfect crystal."]}}